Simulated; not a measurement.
{"formula": "Ba4PdP2", "space_group": "I-42d", "property": "band gap", "method": {"name": "HSE06, without phonons or spin–orbit coupling, but for the values that name the coupling", "program": "dft", "known_error": "In our tests on nine compounds of Pd, Pt or Ir without moments, none an oxide, fluoride or chloride, HSE06 missed the measured gap by 0.3 eV on average, either way."}, "notes": ["HSE06's band edges were sought on its k-mesh, at points where the ground state's bands lie at or near their edges, and where its own levels pointed to a narrower gap. So a place that symmetry doesn't fix is usually taken from those bands, and is only rough.", "Coordinates of k are in the reciprocal axes of the conventional cell."], "structure": {"cell": {"a": 9.713, "c": 9.706}, "sites": [["Ba", "16e", 0.0712, 0.1804, 0.3112], ["Pd", "4a", 0, 0, 0], ["P", "8d", 0.3744, 0.25, 0.125]], "relaxed_in": "r²SCAN+rVV10", "starting_structure": "a calculated one from the Alexandria database"}, "values": {"band_gap_eV": 0.99, "gap_type": "direct", "valence_top_at": "near k = (0, 0, 0.5)", "conduction_bottom_at": "near k = (0, 0, 0.5)", "least_direct_gap_eV": 0.99, "band_gap_with_spin_orbit_eV": 0.99}, "ground_state": {"method": "r²SCAN+rVV10", "program": "dft", "energy_above_hull_meV_per_atom": 0, "band_gap_eV": 0.77, "magnetic_order": "none"}, "notes_on_the_results": {"notes": ["Spin–orbit coupling doesn't change the gap in r²SCAN on this structure, and so is taken not to change HSE06's."]}, "run_times": {"this_property": ["HSE06 single point (14 atoms, 32 k-points): 29 s on 16 vCPUs (AMD EPYC).", "r²SCAN single point, 2 runs (14 atoms): 14 s (3×3×3 k-mesh) and 28 s (5×5×5 k-mesh) on 4 vCPUs (AMD EPYC).", "r²SCAN single point with band energies, 2 runs (14 atoms, 3×3×3 k-mesh): 13 s (bands at 42 k-points) and 17 s (bands at 50 k-points) on 16 vCPUs (AMD EPYC).", "r²SCAN single point with band energies, 2 runs (14 atoms, 3×3×3 k-mesh): 25 s (bands at 7 k-points) and 27 s (bands at 22 k-points) on 4 vCPUs (AMD EPYC).", "r²SCAN+SOC single point with band energies (14 atoms, 3×3×3 k-mesh, with a search for the band edges over many further k-points): 1.9 min on 16 vCPUs (AMD EPYC).", "Together these used 52 vCPU-minutes.", "Of these, the runs added for a study of the band edges with spin–orbit coupling (methods run: r²SCAN, r²SCAN+SOC) used 44 vCPU-minutes.", "A calculation may also rest on runs that weren't added for it."]}}